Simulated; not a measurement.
{"formula": "NiIr2S4", "space_group": "Fd-3m", "property": "magnetic moments under pressure", "method": {"name": "r²SCAN, from cells of slightly less and more volume with the shape and atoms relaxed, at 0 K", "program": "dft", "known_error": "In our tests of r²SCAN on three strongly magnetic metals, the net moment's fall with pressure was within 12% of the measured one in two of them, but three times too small in YFe₂, and in 29 crystals whose d ln m/d ln V was 1 or more, another meta-GGA found no magnetic order in half, and typically differed by a factor of two in the rest."}, "notes": ["The values leave out spin–orbit coupling.", "The remaining notes are on the crystal's structure and ground state.", "Without a U, r²SCAN can turn an insulating sulfide or selenide with moments into a metal, as r²SCAN did GaV₄S₈ in our tests, though most such metals had no gap in HSE06 either.", "r²SCAN can give a metal moments that are too large, or that the real one lacks, and can choose the wrong order."], "caution": "The crystal's structure or ground state is in some doubt; see the notes after the results.", "values": {"log_moment_slope_with_log_volume": 6.88, "hydrostatic_bulk_modulus_GPa": 96.4}, "structure": {"origin_choice": 2, "cell": {"a": 9.769}, "sites": [["Ni", "8a", 0.125, 0.125, 0.125], ["Ir", "16d", 0.5, 0.5, 0.5], ["S", "32e", 0.2576, 0.2576, 0.2576]], "relaxed_in": "r²SCAN", "starting_structure": "a calculated one from the Open Quantum Materials Database"}, "ground_state": {"method": "r²SCAN", "program": "dft", "energy_above_hull_meV_per_atom": 18, "magnetic_order": "antiferromagnetic"}, "notes_on_the_results": {"notes": ["With 2% less and more volume (steps of 0.02 in ln V), and the shape and atoms relaxed, in the same magnetic order, the pressure changes by +2.10 and −1.75 GPa, which is a bulk modulus of 96.4 GPa.", "The integral of the spin density's size, which is 0.17 μB per atom, changes by −14.82% when squeezed and by +12.68% when stretched, so d ln m/d ln V is 6.88.", "The remaining notes are on the crystal's structure and ground state.", "In its magnetic order, a distortion strains the crystal by up to 0.4% and shifts atoms by up to 0.02 Å, which is averaged out in the structure that is given."]}, "run_times": {"this_property": ["r²SCAN relaxation in a fixed cell, 5 runs (28 atoms, 196 k-points, spin-polarised): from 54 s (2 steps) to 1.9 min (4 steps) on 16 vCPUs (AMD EPYC), summing to 7.0 min."]}}